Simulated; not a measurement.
{"formula": "Ta2NiSe7", "space_group": "C2/m", "property": "plasma frequency and Fermi velocity", "method": {"name": "r²SCAN+rVV10", "program": "The DFT code and BoltzTraP2 26.3.1", "known_error": "In our tests on 28 metals, its plasma frequencies missed the measured ones by 13% in the median and were mostly too high, most of all in the magnets Fe and FeSn, at 1.7 and 2.6 times the measured."}, "notes": ["BoltzTraP2 interpolated the bands from 1058 irreducible k-points. The sums over the Fermi surface are at 300 K, without spin–orbit coupling. The plasma frequency is Drude's, unscreened. All electrons are taken to have one mean free path λ, which isn't calculated. Correlations that make electrons heavier are left out."], "caution": "Some of these results are doubtful; see the notes after them.", "values": {"plasma_frequency_eV": 1.08, "rms_fermi_velocity_1e5_m_per_s": 2.9, "resistivity_times_mean_free_path_1e-16_ohm_m2": 131, "lowest_plasma_frequency_eV": 0.63, "highest_plasma_frequency_eV": 1.54, "resistivity_times_mean_free_path_along_best_axis_1e-16_ohm_m2": 71.1, "resistivity_times_mean_free_path_along_worst_axis_1e-16_ohm_m2": 287}, "structure": {"cell": {"a": 13.997, "b": 3.495, "c": 18.633, "beta": 108.59}, "sites": [["Ni", "4i", 0.1896, 0, 0.2112], ["Ta", "4i", 0.2723, 0, 0.9106], ["Ta", "4i", 0.3477, 0, 0.6012], ["Se", "4i", 0.0223, 0, 0.4178], ["Se", "4i", 0.0668, 0, 0.2943], ["Se", "4i", 0.1353, 0, 0.9879], ["Se", "4i", 0.2394, 0, 0.7004], ["Se", "4i", 0.3002, 0, 0.4465], ["Se", "4i", 0.3429, 0, 0.1727], ["Se", "4i", 0.4161, 0, 0.8607]], "relaxed_in": "r²SCAN+rVV10", "starting_structure": "a calculated one from the Materials Project"}, "ground_state": {"method": "r²SCAN+rVV10", "program": "dft", "energy_above_hull_meV_per_atom": 10, "magnetic_order": "none"}, "notes_on_the_results": {"notes": ["The plasma frequency is 1.54 eV along b, 0.85 at 8° from [10−1] and 0.63 at 9° from [101], with a root mean square of 1.08. On their own k-mesh, these sums have 0.11 states per eV and atom at the Fermi level.", "The resistivity times λ is 71.1 × 10⁻¹⁶ Ω m² along b, 188 at 13° from [10−1] and 287 at 4° from [101], with a harmonic mean of 131.", "In this method it has few carriers, whose number rests on a slight overlap of the bands, so these figures are only rough."]}, "run_times": {"this_property": ["r²SCAN+rVV10 single point with band energies, 8 runs (20 atoms, 144 k-points): from 28 s (bands at 62 k-points) to 1.7 min (bands at 529 k-points) on 16 vCPUs (AMD EPYC), summing to 8.7 min.", "BoltzTraP2, band interpolation and Boltzmann transport, 4 runs (20 atoms): from 3 s (7 bands, 62 irreducible k-points) to 6 s (8 bands, 1,058 irreducible k-points) on 4 vCPUs (AMD EPYC), summing to 16 s.", "Together these used 2.3 vCPU-hours."]}}